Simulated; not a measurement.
{"formula": "Ba2Co(SeO3)2Cl2", "space_group": "Pnnm", "property": "dielectric response", "method": {"name": "r²SCAN+U (U = 2.3 eV on Co) finite displacements for the vibrations and the Born charges, by forces and Berry phases, and HSE06 perturbation theory for the electronic permittivity, at 0 K, in its magnetic order and averaged over that order's domains", "program": "dft", "known_error": "In our tests of this method on magnetic insulators in which HSE06 gave a value, most of them with a U, the electronic permittivity was typically 5% from the measured one (12 crystals, whose mean errors reached 10%), and the static one typically 7% (15, many measured at room temperature, whose mean errors reached 21%)."}, "notes": ["Perturbation theory here doesn't take r²SCAN with spin, so the electronic permittivity is HSE06's, on the same structure.", "The indices and the reflectance, at normal incidence, hold well below the gap and above the vibrations, and the polarisability is by Clausius and Mossotti's relation. A single permittivity is a mean over directions, and the single index and the reflectance follow from the mean electronic permittivity. The principal indices are listed lowest first, and the birefringence is their spread.", "Tensors have x along a and y in the plane of a and b, and a Born tensor is that of the atom at its site's listed position, with a row for each direction of the field. An element's sites are numbered in the structure's order.", "The listed frequencies are harmonic, at Γ and transverse, with each degenerate set given once. Stability away from Γ wasn't calculated.", "The remaining notes are on the crystal's structure and ground state.", "In our tests on oxides, the gap in r²SCAN with a U missed measured ones by 0.5 eV on average, and was about as often too wide as too narrow.", "r²SCAN+U can choose the wrong magnetic order, or give one to a crystal that really has none."], "values": {"static_permittivity": 9.46, "electronic_permittivity": 3.28, "ionic_permittivity": 6.19, "refractive_index": 1.81, "principal_refractive_indices": [1.764, 1.823, 1.842], "birefringence": 0.078, "reflectance_below_the_gap": 0.083, "electronic_polarisability_Å3_per_formula_unit": 23.9, "static_permittivity_tensor": [[9.47, 0, 0], [0, 7.73, 0], [0, 0, 11.2]], "electronic_permittivity_tensor": [[3.32, 0, 0], [0, 3.11, 0], [0, 0, 3.39]], "born_charges_e": [{"site": "Ba", "mean": 2.79, "tensor": [[2.83, 0.12, 0], [-0.07, 2.81, 0], [0, 0, 2.75]]}, {"site": "Co", "mean": 2.39, "tensor": [[2.32, 0.34, 0], [0.05, 2.15, 0], [0, 0, 2.7]]}, {"site": "Se", "mean": 2.51, "tensor": [[2.78, -0.45, 0], [-0.39, 1.74, 0], [0, 0, 3.02]]}, {"site": "Cl", "mean": -1.29, "tensor": [[-1.33, 0.42, 0], [0.29, -1.22, 0], [0, 0, -1.32]]}, {"site": "O1", "mean": -1.7, "tensor": [[-2.13, 1.13, 0], [0.51, -1.68, 0], [0, 0, -1.29]]}, {"site": "O2", "mean": -1.75, "tensor": [[-1.65, 0.13, -0.51], [-0.13, -1.36, -0.17], [-0.74, 0.26, -2.25]]}], "infrared_active_frequencies_cm-1": [64, 68, 84, 96, 102, 109, 117, 122, 132, 141, 149, 167, 170, 177, 178, 181, 185, 216, 252, 260, 262, 375, 393, 416, 497, 525, 670, 728, 738, 822, 832], "permittivity_that_each_adds": [0.05, 0.0, 1.44, 0.43, 0.28, 0.04, 0.94, 0.23, 0.1, 0.17, 0.04, 0.28, 0.2, 0.0, 0.37, 0.08, 0.01, 0.23, 0.09, 0.14, 0.4, 0.06, 0.03, 0.01, 0.13, 0.01, 0.22, 0.14, 0.01, 0.03, 0.02], "other_optical_frequencies_cm-1": [47, 52, 60, 67, 73, 79, 80, 93, 96, 103, 108, 113, 120, 126, 135, 139, 140, 152, 160, 166, 168, 171, 172, 173, 217, 222, 230, 252, 255, 258, 384, 386, 387, 401, 416, 503, 509, 653, 656, 667, 742, 754, 824, 828], "highest_polar_longitudinal_frequency_cm-1": 844}, "structure": {"cell": {"a": 6.781, "b": 12.687, "c": 5.398}, "sites": [["Ba", "4g", 0.2981, 0.269, 0], ["Co", "2a", 0, 0, 0], ["Se", "4g", 0.2459, 0.5728, 0], ["Cl", "4g", 0.3218, 0.897, 0], ["O", "4g", 0.0881, 0.6745, 0], ["O", "8h", 0.1005, 0.1086, 0.2599]], "relaxed_in": "r²SCAN+U (U = 2.3 eV on Co)", "starting_structure": "a measured one from the Crystallography Open Database"}, "ground_state": {"method": "r²SCAN+U", "program": "dft", "energy_above_hull_meV_per_atom": 0, "magnetic_order": "antiferromagnetic"}, "notes_on_the_results": {"notes": ["Of the 6.19 that the ions add to the mean permittivity, 1.44 comes from the vibration at 84 cm⁻¹ (kinetic energy 54% Ba, 18% Se and 16% O) and 0.94 from that at 117 cm⁻¹ (59% Cl, 25% Ba and 11% O). The polar vibrations' mean frequency, weighted by what each adds and taken over inverse squares, is 119 cm⁻¹.", "The lowest optical vibration's kinetic energy is 79% Ba, and the highest one's 87% O and 13% Se.", "The structure's symmetry forbids piezoelectricity.", "For comparison, the crystal was relaxed again and calculated wholly in PBEsol, with a U of 3.32 eV on Co. Its volume there is 2.8% smaller. Its gap on the k-mesh is then 3.06 eV. That gives a mean electronic permittivity of 3.77 and a static one of 11.0, with the lowest vibration at 41 cm⁻¹. That relaxation, and any run in PBEsol with phonons or Berry phases, count in this record's times, but not in its values."]}, "run_times": {"this_property": ["r²SCAN+U finite-difference Γ-point phonons with their ground state (52 atoms, 12 k-points, spin-polarised): 45 min on 16 vCPUs (Intel Xeon).", "r²SCAN+U single point with Berry-phase polarisation, 40 runs (52 atoms, 24 k-points, spin-polarised): 38 s to 3.0 min each on 16 vCPUs, summing to 66 min.", "HSE06 single point (52 atoms, 4 k-points, spin-polarised): 35 min on 16 vCPUs (AMD EPYC).", "HSE06 DFPT permittivity and Born charges with their ground state (52 atoms, 4 k-points, further k-points of its own for the field's response, spin-polarised): 8.0 min on 32 vCPUs (AMD EPYC).", "PBEsol+U single point, 2 runs (52 atoms, 12 k-points, spin-polarised): 50 to 54 s each on 4 vCPUs (AMD EPYC).", "PBEsol+U single point (52 atoms, 54 k-points, spin-polarised): 46 s on 16 vCPUs (AMD EPYC).", "PBEsol+U search for the lowest filling of the orbitals (52 atoms, 4 k-points, spin-polarised, light settings): 2.8 min on 16 vCPUs (AMD EPYC).", "PBEsol+U relaxation (52 atoms, 12 k-points, spin-polarised, 7 steps): 45 s on 16 vCPUs (AMD EPYC).", "PBEsol+U single point with band energies, 3 runs (52 atoms, 54 k-points, spin-polarised): from 53 s (bands at 10 k-points) to 2.9 min (bands at 39 k-points) on 16 vCPUs (AMD EPYC), summing to 5.0 min.", "PBEsol+U DFPT Γ-point phonons, permittivity and Born charges with their ground state (52 atoms, 12 k-points, 48-point k-mesh for the field's response in a reduced basis, spin-polarised): 2.2 h on 32 vCPUs (AMD EPYC).", "Together these used 117 vCPU-hours."]}}